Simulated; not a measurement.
{"formula": "Ag2InF6", "space_group": "P4_2/mnm", "property": "Bader charges", "method": {"name": "r²SCAN, with Bader's analysis of the density", "program": "our DFT code", "known_error": "In our tests on over 100 crystals, our DFT code's and VASP's mean charges of an element differed by 0.01 e in the median, and by about 0.3 e at most, in perchlorates, where our DFT code's match a calculation with all the electrons."}, "notes": ["A Bader charge is not an oxidation state: in a salt it's usually smaller, and in an alloy it also counts how the atoms share the space.", "Our own script averages the atoms' charges, and gives any maximum of the density on a bond between two like atoms of a non-metal or metalloid to those atoms.", "Electrons between the atoms, as in an electride, count as an atom's unless the density has a maximum there.", "The remaining notes are on the crystal's structure and ground state.", "Without a U, r²SCAN can turn an insulating oxide or halide with moments into a metal.", "r²SCAN can give a metal moments that are too large, or that the real one lacks, and can choose the wrong order."], "structure": {"cell": {"a": 5.043, "c": 10.711}, "sites": [["Ag", "4e", 0, 0, 0.3343], ["In", "2a", 0, 0, 0], ["F", "4f", 0.2874, 0.2874, 0], ["F", "8j", 0.308, 0.308, 0.3498]], "relaxed_in": "r²SCAN", "starting_structure": "a calculated one from the Alexandria database"}, "values": {"mean_charges_e": {"Ag": 1.09, "In": 2.19, "F": -0.73}, "mean_basin_volumes_Å3": {"Ag": 17.4, "In": 11.5, "F": 15.0}}, "ground_state": {"method": "r²SCAN", "program": "our DFT code", "energy_above_hull_meV_per_atom": 27, "magnetic_order": "ferromagnetic"}, "run_times": {"this_property": ["Our DFT code, r²SCAN single point with Bader charges (18 atoms, 384 k-points, spin-polarised): 29 s on 16 vCPUs (AMD EPYC)."]}}